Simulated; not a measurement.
{"formula": "CaBi2InO6", "space_group": "R3", "property": "Bader charges", "method": {"name": "r²SCAN, with Bader's analysis of the density", "program": "our DFT code", "known_error": "In our tests on over 100 crystals, our DFT code's and VASP's mean charges of an element differed by 0.01 e in the median, and by about 0.3 e at most, in perchlorates, where our DFT code's match a calculation with all the electrons."}, "notes": ["Sites are numbered by element in the order of the structure's list, and are given only where an element's atoms differ by 0.05 e or more.", "A Bader charge is not an oxidation state: in a salt it's usually smaller, and in an alloy it also counts how the atoms share the space.", "Our own script averages the atoms' charges, and gives any maximum of the density on a bond between two like atoms of a non-metal or metalloid to those atoms.", "The values leave out spin–orbit coupling.", "The remaining notes are on the crystal's structure and ground state.", "The gap of an oxide of Zn, Cd, In or tetravalent Sn in r²SCAN is often half the real one.", "r²SCAN can choose the wrong magnetic order, or give one to a crystal that really has none."], "caution": "The crystal's structure or ground state is in some doubt; see the notes after the results.", "values": {"mean_charges_e": {"Ca": 1.59, "Bi": 2.02, "In": 1.94, "O": -1.26}, "charges_of_unlike_sites_e": {"Bi1": 2.12, "Bi2": 1.93}, "mean_basin_volumes_Å3": {"Ca": 11.9, "Bi": 17.8, "In": 12.3, "O": 14.7}}, "structure": {"cell": {"a": 5.817, "c": 15.148}, "sites": [["Ca", "3a", 0, 0, 0], ["Bi", "3a", 0, 0, 0.2146], ["Bi", "3a", 0, 0, 0.7208], ["In", "3a", 0, 0, 0.5069], ["O", "9b", 0.0344, 0.306, 0.1139], ["O", "9b", 0.0551, 0.674, 0.2757]], "relaxed_in": "r²SCAN", "starting_structure": "a calculated one from the Alexandria database"}, "ground_state": {"method": "r²SCAN", "program": "our DFT code", "energy_above_hull_meV_per_atom": 76, "magnetic_order": "ferromagnetic", "kind_of_order_is_decided_in_this_method": false}, "notes_on_the_results": {"notes": ["The remaining notes are on the crystal's structure and ground state.", "The magnetic order is undecided, since the lowest states are too close to rank with confidence.", "The gap depends on the order: in r²SCAN and on the same k-points, another state, with opposed spins and no net moment, has a gap that is 0.23 eV wider.", "By the formula's charges, its Bi has a partly filled s shell, so in the real crystal those ions may split into two valences, and have no moments. In our tests the lowest forms of BaBiO₃, SrBiO₃ and BiO₂ had two Bi sites and no moments."]}, "run_times": {"this_property": ["Our DFT code, r²SCAN single point with Bader charges (10 atoms, 400 k-points, spin-polarised): 18 s on 16 vCPUs (AMD EPYC)."]}}